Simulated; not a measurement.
{"property": "capture of carriers at a defect's level", "host": "rock-salt MgO", "formula": "MgO", "space_group": "Fm-3m", "defect": "Au on a site of Mg", "symbol": "Au_Mg", "level": "(0/-1)", "series": ["Capture at the levels of Au_Mg in rock-salt MgO", "Capture at the (0/-1) level of Au_Mg in rock-salt MgO, alone and with a neighbouring defect", "Capture at the (0/-1) level of defects on a site of Mg in rock-salt MgO", "Capture at the (0/-1) level of Au on a cation's site, in several hosts"], "method": "Every value is calculated by DFT, and not measured, in our plane-wave PAW DFT code. Each is under its method's name: the screened hybrid HSE06; DD-r²SCAN, which is r²SCAN with a share of 1/ε∞ = 0.333 of unscreened exact exchange; the middle-range hybrid HISS; or plain r²SCAN, whose gap is too narrow. The cell has 160 sites, on r²SCAN's lattice, with one mean-value k-point and smooth cutoffs centred on 510 eV (HSE06 and HISS) and 540 eV (DD-r²SCAN and r²SCAN). Each charge's start came from a search of many sites, shapes and spins in r²SCAN and HSE06. HSE06 relaxed those starts. To find two states that a downhill path joins, one charge's structure is then given the other charge and relaxed. Each method relaxed both states at those spins, and followed each along the line through the minima, with closed shells kept unpolarised. Lower electronic states were searched for at both minima's structures, and not at the other points. The points take a looser SCF tolerance than the default, which moved a test's energy by under 0.2 meV. Where the carrier leaves its orbital on the defect, the difference of the two curves is extended as a straight line. Levels have Kumagai and Oba's correction (Phys. Rev. B 89, 195205), and count from that method's own band edges. The ions beyond the cell are added, as a second vibration that a point charge displaces, to the relaxation energies, Huang–Rhys factors, light, barriers and cross-sections. Cross-sections follow Alkauskas, Yan and Van de Walle (Phys. Rev. B 90, 075202), on each method's anharmonic curves. All take HSE06's electron–phonon coupling with the bands within 26 meV of the edge, uncorrected for the cell's charge, and a point charge's Sommerfeld factor at HSE06's harmonic mean mass. That analysis is by our own code. There is no spin–orbit coupling, dispersion term, vibrational entropy or narrowing of the gap by vibrations.", "lab_check": {"result": "This kind missed most of the marks that were set before it was compared with measurements. Only its levels passed. The figures are HSE06's, mostly for Si, Ge and GaN, and no gate oxide or silicon nitride was checked.", "levels": "Passed in HSE06 and DD-r²SCAN, and missed in the other two. 55 of 57 were found, and missed by 0.13 eV on average (10% of the gap), and by up to 0.67. DD-r²SCAN's missed by 0.13, HISS's by 0.18 and r²SCAN's by 0.28. Differences within a host missed by 0.14 eV, which is 90% of their mean size, though those over 0.2 eV had the right sign in 93% of pairs. The only three in oxides (Ga₂O₃ and ZnO) were all about 0.4 eV too shallow (34 to 71% of their depth). HSE06's gaps of GaN and AlN are 8% too narrow, and the other hybrids' 5 to 16% too wide. Oxides' gaps may be further off.", "relaxation_energies": "Missed. 20 were too large by 0.17 eV on average (53% of the measured mean), as an offset and not a factor, and the other hybrids' were larger still. In GaN about 0.07 eV of that comes from how the measured ones are defined. Changes within a host were good to 28%, and those over 0.1 eV had the right sign in 96% of pairs. Ten phonon energies were 37% too low, largely as they leave out the ions beyond the cell.", "light": "Missed. All 16 energies were too low, by 0.45 eV on average (17%; DD-r²SCAN's missed by 12% and HISS's by 11%) and by up to 1.3 in ZnO, though changes over 0.2 eV within a host all had the right sign. Ten widths in GaN were within 11% on average, but their order was unreliable.", "cross_sections": "Missed badly. 30 of 44 got a value. The 16 that release under three times their relaxation energy were off by a median factor of 10, and by up to 10⁵. The other 14 were off by a median factor of about 6,000, and by up to 10¹⁰ or more, nearly all too low, as were all 7 at attractive centres.", "barriers": "Missed. The cross-sections' own had a value for only 11, which missed by 0.02 eV on average, or as much as their size. Of the 16 classical barriers on the curves, 8 were under 0.1 eV, and the rest were 0.12 to 2.3 eV. So a high barrier or a small cross-section here doesn't show that the real capture is slow."}, "known_error": "A random sample, of 69 levels of 25 defects, was repeated in HSE06 in a cell about twice as large, at one k-point. In gaps over 2 eV the levels moved by 0.3% of the gap on average, the relaxation energies by 1.5% of their mean and the barriers by 5% of theirs. In narrower gaps those were 1.3%, 7% and 27%, the last mostly in a few cases. Cross-sections typically moved under twofold, but at worst by over 10⁵ (in Ge). By the later, fuller set of those repeats, about one in nine distances between the minima, and one in seven Huang–Rhys factors, moved by 10% or more. Searching 26 crossings in all coordinates changed their barriers by about 20% of their mean, and lowered 5 by over 0.1 eV. In a small cell, VASP's HSE06 repeated 172 sums of the two relaxation energies to 0.3% of their mean in the wider gaps, and to 0.5% in the narrower. In one more it ended in another electronic state, and was 55% higher. A barrier that rests on an extended curve is rough. Searching 47 defects again, with three times the random moves, found a state that was over 0.1 eV lower at 5 of their 154 stable charges (3%), all in oxides.", "definitions": "Q is the mass-weighted distance along the straight line from the higher charge's minimum (x = 0) to the lower's (x = 1). A charge's relaxation energy is its energy at the other's structure above its own minimum. Its phonon energy is from the cell's curvature along Q about that minimum, and its Huang–Rhys factor counts the phonons in its relaxation. A barrier on the curves is the least classical energy at which the two states meet, with the carrier at its band's edge. Tunnelling or a crossing off the line can make a real activation energy far lower, and a repulsive centre's field adds to it. Marcus's is (released − λ)²/4λ, for the mean relaxation energy λ, where the two are within twofold. A capture is inverted if it releases more than the final charge's relaxation energy. Light's energies are vertical ones, between the level and that band's edge. They're given where they lie in the gap and both charges keep the carrier on the defect, and don't show that it glows. A width is at half height, for a Gaussian. It takes one vibration along the line for all those in the cell, and so is narrower than they would give wherever soft and stiff ones both take part. A cross-section is for direct capture by many phonons alone, into one final structure, and is the coefficient over √(3kT/m), with the density-of-states mass. It leaves out capture through excited or hydrogen-like states, other vibrations, Auger capture and light, so a real one can be far larger. The carrier is taken to be in its band, though many oxides trap holes by themselves. A host's atom between the sites, with an empty site beside it, has sometimes just swung aside by about 1 Å, with its bonds whole. A small v is a vacancy.", "band_gap_eV": {"HSE06": 6.54, "DD-r²SCAN": 8.62, "HISS": 7.81, "r²SCAN": 5.69}, "level_above_valence_band_eV": {"HSE06": 3.42, "DD-r²SCAN": 4.52, "HISS": 4.11, "r²SCAN": 2.77}, "distance_between_the_minima_u½Å": {"HSE06": 1.67, "DD-r²SCAN": 1.73, "HISS": 1.74, "r²SCAN": 1.6}, "longest_move_of_an_atom_Å": {"HSE06": 0.15, "DD-r²SCAN": 0.15, "HISS": 0.15, "r²SCAN": 0.14}, "part_of_each_relaxation_energy_from_ions_beyond_the_cell_eV": 0.42, "states": [{"charge": 0, "net_spin_μB": 1, "structure_in_HSE06": "One Au lies on a 6-fold site of Mg, with 6 O at 2.19 to 2.37 Å.", "relaxation_energy_eV": {"HSE06": 1.32, "DD-r²SCAN": 1.43, "HISS": 1.45, "r²SCAN": 1.23}, "phonon_energy_meV": {"HSE06": 54, "DD-r²SCAN": 55, "HISS": 56, "r²SCAN": 54}, "Huang_Rhys_factor": {"HSE06": 21.0, "DD-r²SCAN": 23.0, "HISS": 23.0, "r²SCAN": 20.0}}, {"charge": -1, "net_spin_μB": 0, "structure_in_HSE06": "One Au lies on a 6-fold site of Mg, with 6 O at 2.34 Å and 6 Mg at 2.96 Å. Only an atom's twelve nearest neighbours are counted, and others may be as near as the last.", "relaxation_energy_eV": {"HSE06": 1.43, "DD-r²SCAN": 1.53, "HISS": 1.55, "r²SCAN": 1.34}, "phonon_energy_meV": {"HSE06": 54, "DD-r²SCAN": 55, "HISS": 55, "r²SCAN": 54}, "Huang_Rhys_factor": {"HSE06": 23.0, "DD-r²SCAN": 25.0, "HISS": 25.0, "r²SCAN": 22.0}}], "electron_capture": {"reaction": "Au_Mg(0) + e⁻ → Au_Mg(-1)", "centre": "neutral", "energy_released_eV": {"HSE06": 3.12, "DD-r²SCAN": 4.1, "HISS": 3.7, "r²SCAN": 2.92}, "Marcus's_barrier_eV": {"HSE06": 0.56, "DD-r²SCAN": 1.16, "HISS": 0.8, "r²SCAN": 0.52}, "emitted_light_eV": {"HSE06": 1.69, "DD-r²SCAN": 2.57, "HISS": 2.15, "r²SCAN": 1.58}, "its_width_at_0_K_eV": {"HSE06": 0.73, "DD-r²SCAN": 0.76, "HISS": 0.76, "r²SCAN": 0.71}, "absorbed_light_that_frees_the_carrier_eV": {"HSE06": 4.44, "DD-r²SCAN": 5.53, "HISS": 5.16, "r²SCAN": 4.15}, "doubts_on_the_cross_section": "The coupling is that of one of several orbitals of nearly the same energy, so the carrier's own may differ. With the coupling at Au_Mg(0) instead, HSE06 gives 1.9e-23 cm².", "direct_multiphonon_cross_section_at_300_K_cm²": {"HSE06": 2.9e-20, "DD-r²SCAN": 2.7e-24, "HISS": 5.1e-22, "r²SCAN": 5.7e-20}, "its_range_among_the_hybrids_in_decades": 4.0, "in_HSE06": {"coupling_eV_per_u½Å": 0.011, "coupling_taken_at": "Au_Mg(-1)", "Sommerfeld_factor_at_300_K": 1.0, "coefficient_at_300_K_cm³_per_s": 5.7e-13, "cross_section_cm²": {"150 K": 1.4e-20, "450 K": 9.2e-20}, "its_activation_energy_near_300_K_eV": 0.06}}, "hole_capture": {"reaction": "Au_Mg(-1) + h⁺ → Au_Mg(0)", "centre": "attractive", "energy_released_eV": {"HSE06": 3.42, "DD-r²SCAN": 4.52, "HISS": 4.11, "r²SCAN": 2.77}, "barrier_rests_on_an_extended_curve_in": "HSE06, DD-r²SCAN, HISS and r²SCAN", "Marcus's_barrier_eV": {"HSE06": 0.76, "DD-r²SCAN": 1.56, "HISS": 1.13, "r²SCAN": 0.43}, "emitted_light_eV": {"HSE06": 2.1, "DD-r²SCAN": 3.09, "HISS": 2.66, "r²SCAN": 1.54}, "its_width_at_0_K_eV": {"HSE06": 0.67, "DD-r²SCAN": 0.69, "HISS": 0.7, "r²SCAN": 0.63}, "absorbed_light_that_frees_the_carrier_eV": {"HSE06": 4.84, "DD-r²SCAN": 6.05, "HISS": 5.66, "r²SCAN": 4.11}, "doubts_on_the_cross_section": "The coupling along the line is very weak, as it is where symmetry forbids it, so other vibrations, or a band just past the edge, may carry the capture. An attractive centre often captures much faster through its hydrogen-like states.", "direct_multiphonon_cross_section_at_300_K_cm²": {"HSE06": "under 1e-24", "DD-r²SCAN": "under 1e-24", "HISS": "under 1e-24", "r²SCAN": 9.3e-23}, "in_HSE06": {"coupling_eV_per_u½Å": 0.0001, "coupling_taken_at": "Au_Mg(0)", "Sommerfeld_factor_at_300_K": 15.0}}, "agreement_between_methods": {"the_level_lies": {"in the gap's upper half": "HSE06, DD-r²SCAN and HISS", "in the gap's lower half": "r²SCAN"}, "the_lower_barrier_on_the_curves_is": {"the electron's": "HSE06, DD-r²SCAN, HISS and r²SCAN"}, "the_electron's_capture_is": {"inverted": "HSE06, DD-r²SCAN, HISS and r²SCAN"}, "the_hole's_capture_is": {"inverted": "HSE06, DD-r²SCAN, HISS and r²SCAN"}, "range_of_λ_among_the_hybrids_as_percent_of_its_mean": 9}, "atoms_in_HSE06": {"orbital_that_takes_the_carrier": "By Löwdin's projections at x = 0.5 and one k-point, which can make like atoms differ, it has 52% on Au1 (mostly d), 11% on O1 (mostly p), 11% on O2 (mostly p), 11% on O4 (mostly p) and 11% on O3 (mostly p), and 0% on the half of the atoms that is furthest from the defect.", "bonds_and_near_distances_that_change_most_Å_from_0_to_-1": ["O2–Au1 2.190 → 2.336", "O1–Au1 2.190 → 2.335", "O3–Au1 2.191 → 2.336", "O4–Au1 2.191 → 2.336", "Mg2–O1 2.044 → 1.937", "Mg1–O2 2.044 → 1.937"], "columns": "atom | place at x = 0, in Å from the defect's middle | move to x = 1, in Å | moments at x = 0 and 1, in μB | Bader charges likewise", "nearest_atoms": ["Au1 | 0.00 0.00 0.00 | 0.00 0.00 0.00 | 0.53 0.00 | 0.76 0.28", "O1 | 0.00 0.00 -2.19 | 0.00 0.00 -0.14 | 0.11 0.00 | -1.55 -1.64", "O2 | 0.00 0.00 2.19 | 0.00 0.00 0.14 | 0.11 0.00 | -1.55 -1.64", "O3 | 2.19 0.00 0.00 | 0.14 0.00 0.00 | 0.11 0.00 | -1.55 -1.64", "O4 | -2.19 0.00 0.00 | -0.14 0.00 0.00 | 0.11 0.00 | -1.55 -1.64", "O5 | 0.00 -2.37 0.00 | 0.00 0.03 0.00 | -0.01 0.00 | -1.65 -1.64", "O6 | 0.00 2.37 0.00 | 0.00 -0.03 0.00 | -0.01 0.00 | -1.65 -1.64", "Mg1 | 0.00 0.00 4.24 | 0.00 0.00 0.04 | 0.01 0.00 | 1.74 1.73", "Mg2 | 0.00 0.00 -4.24 | 0.00 0.00 -0.04 | 0.01 0.00 | 1.74 1.73"]}, "curves_in_HSE06": {"columns": "x | Q in u½Å | the cell's energy in eV above its own minimum, of Au_Mg(0) | of Au_Mg(-1). Brackets mark a point that the curve leaves out, as one charge's electrons are changing their state there or before it, and a dash one that wasn't obtained.", "points": ["-1.51 | -2.52 | 2.621 | (6.621)", "-1.13 | -1.89 | 1.418 | 4.852", "-0.76 | -1.27 | 0.616 | 3.256", "-0.38 | -0.64 | 0.150 | 1.965", "0.00 | 0.00 | 0.000 | 1.005", "0.25 | 0.42 | 0.060 | 0.559", "0.50 | 0.83 | 0.234 | 0.246", "0.75 | 1.25 | 0.516 | 0.061", "1.00 | 1.67 | 0.902 | 0.000", "1.38 | 2.30 | (1.475) | 0.138", "1.79 | 2.98 | – | 0.601", "2.20 | 3.67 | – | 1.405", "2.63 | 4.39 | – | 2.610"]}, "host_crystal": {"primitive_cell_Å": ["2.1019 -2.1019 0.0000", "-2.1019 0.0000 -2.1019", "2.1019 2.1019 0.0000"], "supercell_matrix": [[1, 4, 5], [-1, -2, 3], [3, -2, -1]], "nearest_image_Å": 12.6, "means_over_directions_in_r²SCAN": {"optical_permittivity": 3.01, "static_permittivity": 9.8, "mean_longitudinal_optical_phonon_meV": 89}, "masses_of_one_band_and_valley_in_HSE06": {"electron": {"density_of_states": 0.36, "harmonic_mean": 0.36}, "hole": {"density_of_states": 2.3, "harmonic_mean": 0.86}}}, "run_times": ["HSE06 relaxation and search for lower electronic states in our DFT code, 3 runs (160 atoms): 23 to 36 s each on one H100.", "HSE06 in our DFT code: both charges' relaxations, the points of both curves, and the searches for lower electronic states (160 atoms): 189 s on one H100.", "HSE06 relaxation of the perfect supercell, and band edges in the primitive cell, in our DFT code (160 atoms): 14 s on one H200.", "HSE06 electron–phonon couplings with the band edges in our DFT code (160 atoms): 112 s on one H100.", "DD-r²SCAN in our DFT code: both charges' relaxations, the points of both curves, and the searches for lower electronic states (160 atoms): 261 s on one H100.", "DD-r²SCAN relaxation of the perfect supercell, and band edges in the primitive cell, in our DFT code (160 atoms): 20 s on one H200.", "HISS in our DFT code: both charges' relaxations, the points of both curves, and the searches for lower electronic states (160 atoms): 298 s on one H100.", "HISS relaxation of the perfect supercell, and band edges in the primitive cell, in our DFT code (160 atoms): 35 s on one H200.", "r²SCAN in our DFT code: both charges' relaxations, the points of both curves, and the searches for lower electronic states (160 atoms): 950 s on 32 vCPUs (AMD EPYC 9755).", "r²SCAN relaxation of the perfect supercell, and band edges in the primitive cell, in our DFT code (160 atoms): 13 s on 32 vCPUs (AMD EPYC)."]}